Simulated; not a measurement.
{"formula": "NiPt9Al2", "space_group": "P4/mmm", "property": "magnetic moments under pressure", "method": {"name": "r²SCAN, from cells of slightly less and more volume with the shape and atoms relaxed, at 0 K", "program": "dft", "known_error": "In our tests of r²SCAN on three strongly magnetic metals, the net moment's fall with pressure was within 12% of the measured one in two of them, but three times too small in YFe₂, and in 29 crystals whose d ln m/d ln V was 1 or more, another meta-GGA found no magnetic order in half, and typically differed by a factor of two in the rest."}, "notes": ["The values leave out spin–orbit coupling.", "The remaining notes are on the crystal's structure and ground state.", "r²SCAN can give a metal moments that are too large, or that the real one lacks, and can choose the wrong order."], "caution": "Some of these results are doubtful; see the notes after them.", "structure": {"cell": {"a": 3.879, "c": 11.643}, "sites": [["Ni", "1a", 0, 0, 0], ["Pt", "1c", 0.5, 0.5, 0], ["Pt", "2e", 0, 0.5, 0.5], ["Pt", "2h", 0.5, 0.5, 0.3332], ["Pt", "4i", 0, 0.5, 0.1658], ["Al", "2g", 0, 0, 0.3306]], "relaxed_in": "r²SCAN", "starting_structure": "a calculated one from the Alexandria database"}, "values": {"log_moment_slope_with_log_volume": 1.79, "hydrostatic_bulk_modulus_GPa": 246}, "ground_state": {"method": "r²SCAN", "program": "dft", "energy_above_hull_meV_per_atom": 33, "magnetic_order": "ferromagnetic", "kind_of_order_is_decided_in_this_method": false}, "notes_on_the_results": {"notes": ["With 2% less and more volume (steps of 0.02 in ln V), and the shape and atoms relaxed, in the same magnetic order, the pressure changes by +5.18 and −4.67 GPa, which is a bulk modulus of 246 GPa. Each 1% of volume changes a by 0.34% and c by 0.33%.", "The integral of the spin density's size, which is 0.18 μB per atom, changes by −3.65% when squeezed and by +3.49% when stretched, so d ln m/d ln V is 1.79. The net moment changes by −0.070 and +0.067 μB per formula unit.", "Its elastic constants didn't settle whether the structure is mechanically stable, and these results are for it with its symmetry kept.", "The remaining notes are on the crystal's structure and ground state.", "The magnetic order is undecided, since the lowest states are too close to rank with confidence.", "A distortion to a lower symmetry shifts atoms by up to 0.02 Å, which is averaged out in the structure that is given."]}, "run_times": {"this_property": ["r²SCAN relaxation in a fixed cell, 6 runs (24 atoms, 270 k-points, spin-polarised): from 42 s (1 step) to 2.6 min (3 steps) on 16 vCPUs, summing to 8.9 min."]}}